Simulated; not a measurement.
{"formula": "CaCu2Au4", "space_group": "I4/mmm", "property": "band gap", "method": {"name": "HSE06, without phonons or spin–orbit coupling", "program": "dft", "known_error": "In our tests HSE06 closed several narrow gaps, of up to 0.3 eV, and an optical one of 0.75 eV. A zero can also be false where the real crystal has a lower symmetry."}, "structure": {"cell": {"a": 6.89, "c": 5.198}, "sites": [["Ca", "2a", 0, 0, 0], ["Cu", "4d", 0, 0.5, 0.25], ["Au", "8h", 0.2984, 0.2984, 0]], "relaxed_in": "r²SCAN", "starting_structure": "a calculated one from the Alexandria database"}, "values": {"band_gap_eV": 0.0, "band_gap_with_spin_orbit_eV": null}, "ground_state": {"method": "r²SCAN", "program": "dft", "energy_above_hull_meV_per_atom": 33, "band_gap_eV": 0.0, "band_gap_with_spin_orbit_eV": 0.0, "magnetic_order": "none"}, "notes_on_the_results": {"notes": ["HSE06 with spin–orbit coupling wasn't run, since so plain a metal would have no gap with it either."]}, "run_times": {"this_property": ["HSE06 single point with band energies (7 atoms, 6×6×6 k-mesh, bands at 8 k-points): 27 s on 16 vCPUs (AMD EPYC)."]}}